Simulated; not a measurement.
{"formula": "Ca2In5Sn", "space_group": "Pbam", "property": "relaxed structure and formation energy", "method": {"name": "r²SCAN", "program": "dft", "known_error": "On alloys and other crystals with few anions or none in our tests, it missed measured formation enthalpies by 0.05 eV per atom and volumes by 1.5% on average. Its competing phases and elements may have used any of our builds. Put on one zero, their energies agreed within 0.13 meV per atom in nine of ten, but about one magnetic run in fifty ended in another state."}, "notes": ["A learned potential took the relaxation's first steps, and DFT finished it. No distortion of lower symmetry was looked for, except any that an order of spins or orbitals brings, so the crystal may be unstable against one.", "The values with spin–orbit coupling rest on a further run, with no atom moved. All the others leave it out.", "The hull is built from a list of measured and predicted phases of these elements, in the same method. Most of those were relaxed by a learned potential and then loosely by DFT, which in a few left the potential's cell as it was.", "The states at the Fermi level are averaged over about 0.1 eV.", "A label such as In1 counts that element's sites, in the structure's order.", "The formation energy is relative to fcc Ca, tetragonal In and grey Sn.", "Our list of phases has no other structure of this formula, so none was compared.", "r²SCAN puts grey tin, the reference for Sn, about 0.1 eV per atom too far below white tin, the metal (against the real difference in Mehl et al., arXiv:2010.07168). So a metal's formation energy can be about 0.1 eV too high for each Sn atom, as our fit to measured intermetallics also finds, with a wide scatter. That changes its energy above the hull only where elemental Sn is a competing phase."], "structure": {"cell": {"a": 6.642, "b": 13.363, "c": 4.668}, "sites": [["Ca", "4g", 0.2395, 0.3783, 0], ["In", "2b", 0, 0, 0.5], ["In", "4g", 0.2383, 0.1287, 0], ["In", "4h", 0.0106, 0.7506, 0.5], ["Sn", "2d", 0, 0.5, 0.5]], "relaxed_in": "r²SCAN", "before_relaxation": {"source": "a calculated one from the Alexandria database", "space_group": "Pbam", "cell": {"a": 6.723, "b": 13.422, "c": 4.684}, "sites": [["Ca", "4g", 0.2416, 0.3784, 0], ["In", "2b", 0, 0, 0.5], ["In", "4g", 0.2397, 0.1283, 0], ["In", "4h", 0.0091, 0.75, 0.5], ["Sn", "2d", 0, 0.5, 0.5]]}}, "values": {"formation_energy_eV_per_atom": -0.411, "energy_above_hull_meV_per_atom": 35, "cohesive_energy_eV_per_atom": 2.84, "band_gap_eV": 0.0, "states_at_fermi_level_per_eV_per_atom": 0.45, "unenhanced_sommerfeld_coefficient_mJ_per_K2_per_mol_of_atoms": 1.06, "density_g_per_cm3": 6.2, "volume_Å3_per_atom": 25.89, "magnetic_order": "none", "formation_energy_with_spin_orbit_eV_per_atom": -0.413, "band_gap_with_spin_orbit_eV": 0.0, "states_at_fermi_level_with_spin_orbit_per_eV_per_atom": 0.46, "dimensions_of_bonding": 3, "is_polar": false, "nearest_neighbours_Å": {"Ca–Sn": 3.26, "In–In": 3.28}, "neighbours": {"Ca": "2 Sn at 3.26 Å and 10 In at 3.31 to 3.35 Å [cuboctahedron]", "In1": "6 In (4 at 3.30 and 2 at 3.33 Å), 2 Sn at 3.32 Å and 4 Ca at 3.33 Å [cuboctahedron]", "In2": "6 In (2 at 3.28 and 4 at 3.30 Å), 4 Ca at 3.31 to 3.35 Å and 2 Sn at 3.38 Å [cuboctahedron]", "In3": "7 In at 3.28 to 3.33 Å, 4 Ca (2 at 3.33 and 2 at 3.34 Å) and 1 Sn at 3.35 Å [cuboctahedron]", "Sn": "4 Ca at 3.26 Å and 8 In (2 at 3.32, 2 at 3.35 and 4 at 3.38 Å) [cuboctahedron]"}, "lowest_mixture_of_other_formulas": [{"formula": "CaIn2", "space_group": "P6_3/mmc", "share_of_atoms": 0.75, "formation_energy_eV_per_atom": -0.594, "structure_is_from": "the Materials Project"}, {"formula": "In", "share_of_atoms": 0.125}, {"formula": "Sn", "share_of_atoms": 0.125}], "energy_above_that_mixture_meV_per_atom": 35}, "notes_on_the_results": {"notes": ["The relaxed crystal is itself among the listed phases, one from Alexandria.", "No moments survive from a start with parallel spins."]}, "run_times": {"relaxation_and_ground_state": ["The learned potential PET-MAD, first guess at the structure, which DFT may not use (16 atoms): 11 s on 4 vCPUs (AMD EPYC).", "r²SCAN single point, 2 runs (16 atoms): 20 s (24 k-points, spin-polarised) and 21 s (80 k-points, light settings) on 4 vCPUs (AMD EPYC).", "r²SCAN single point, 2 runs (16 atoms): 11 s (80 k-points, spin-polarised, light settings) and 15 s (216 k-points) on 16 vCPUs (AMD EPYC).", "r²SCAN relaxation, 2 runs (16 atoms, 4 steps): 15 s (96 k-points) and 24 s (216 k-points) on 16 vCPUs (AMD EPYC).", "r²SCAN single point with band energies (16 atoms, 126 k-points, bands at 107 k-points): 30 s on 16 vCPUs (AMD EPYC).", "r²SCAN single point with density of states (16 atoms, 64 k-points, 512-point k-mesh for the density of states): 26 s on 16 vCPUs (AMD EPYC).", "r²SCAN+SOC single point with density of states (16 atoms, 64 k-points, 512-point k-mesh for the density of states): 70 s on 16 vCPUs (AMD EPYC).", "Together these used 54 vCPU-minutes."]}}